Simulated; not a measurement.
{"formula": "TmCuSi", "space_group": "P6_3/mmc", "property": "orbital make-up of the electronic states", "method": {"name": "r²SCAN, with Löwdin's projections of the states", "program": "our DFT code", "known_error": "In our tests on 61 crystals, our DFT code and VASP agreed within 0.05 eV on a centre and 1 point on a share nine times in ten, but another choice of orbitals often changes a share by 10 to 60% of itself, and typically moves a centre by 0.1 eV, or by 0.3 for an early metal's d and 0.7 for a metal's p."}, "notes": ["Our DFT code projects the states on free atoms' orbitals, made orthogonal by Löwdin's method, and our own script averages over energy, so counts and shares are approximate.", "A shell's centre is the mean energy of the middle 80% of its filled states, over all its element's atoms, and its marks are the means around their 10% and 90% points. Its count includes its share of the bonds, so a formally empty shell has one too.", "Energies are from the Fermi level, and states are counted down to −12 eV, or −17 for Tm 5d and Si 3p. A shell may have gaps between its marks, so its centre is a mean and needn't be a level. Weight in a distant band can pull a mark far out, and the centre too.", "Densities of states are of both spins, and are converged to about 5%, except beside narrow peaks and in dips. Those at the Fermi level are averaged over about 0.1 eV, so beside a steep edge they take in its tail.", "The rest of the states lies in shells that aren't named, such as most elements' outer s, or in no orbital, as between the atoms. Most metals' empty p shells aren't projected on, so their neighbours' counts and shares take in part of that weight.", "The d shell of Tm is wide enough to take in part of the neighbours' states, so its weight in the filled states and at the Fermi level can be too high.", "The remaining notes are on the crystal's structure and ground state.", "Tm is calculated as trivalent, with its 4f electrons held in the core, so their moment and levels are left out. Its PAW file is pslibrary's, regenerated with an added f projector that was set by agreement with VASP."], "values": {"filled_shells": {"Tm 5d": {"electrons_per_atom": 2.2, "centre_eV": -2.98, "lower_mark_eV": -7.6, "upper_mark_eV": -0.7}, "Cu 3d": {"electrons_per_atom": 9.7, "centre_eV": -3.75, "lower_mark_eV": -4.5, "upper_mark_eV": -2.7}, "Si 3p": {"electrons_per_atom": 3.4, "centre_eV": -2.84, "lower_mark_eV": -5.3, "upper_mark_eV": -0.8}}, "states_at_the_fermi_level_per_eV_per_atom": 0.35, "mean_states_per_eV_per_atom_in_ranges_from_the_fermi_level": {"−1.5 to 0 eV": 0.49, "−0.3 to 0 eV": 0.18, "0 to 0.3 eV": 0.53, "0 to 1.5 eV": 0.41}, "shares_at_the_fermi_level_percent": {"Tm 5d": 62, "Si 3p": 16, "Cu 3d": 7, "the rest": 15}, "states_at_the_fermi_level_per_eV_per_atom_of_its_element": {"Tm 5d": 0.65, "Cu 3d": 0.078, "Si 3p": 0.16}}, "structure": {"cell": {"a": 4.075, "c": 7.395}, "sites": [["Tm", "2a", 0, 0, 0], ["Cu", "2c", "1/3", "2/3", 0.25], ["Si", "2d", "1/3", "2/3", 0.75]], "relaxed_in": "r²SCAN", "starting_structure": "a measured one from the Crystallography Open Database"}, "ground_state": {"method": "r²SCAN", "program": "our DFT code", "energy_above_hull_meV_per_atom": 0, "magnetic_order_without_4f_moments": "none"}, "notes_on_the_results": {"notes": ["Within 1.5 eV of the Fermi level the density of states, per eV and atom and averaged over about 0.1 eV, is highest (0.90) at −0.90 eV. It stays above half of that from −2.63 to −0.68 eV, which reaches beyond those 1.5 eV. Within 1.5 eV of the Fermi level it is lowest (0.13) at −0.25 eV."]}, "run_times": {"this_property": ["Our DFT code, r²SCAN single point with density of states (6 atoms, 500 k-points, 3,249-point k-mesh for the density of states): 49 s on 4 vCPUs (Intel Xeon)."]}}